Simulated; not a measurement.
{"formula": "NiPt5", "space_group": "Cmmm", "property": "band gap", "method": {"name": "HSE06, without phonons or spin–orbit coupling", "program": "dft", "known_error": "In our tests HSE06 closed several narrow gaps, of up to 0.3 eV, and an optical one of 0.75 eV. A zero can also be false where the real crystal has a lower symmetry."}, "notes": ["The remaining notes are on the crystal's structure and ground state.", "r²SCAN can give a metal moments that are too large, or that the real one lacks, and can choose the wrong order."], "caution": "The crystal's structure or ground state is in some doubt; see the notes after the results.", "values": {"band_gap_eV": 0.0}, "structure": {"cell": {"a": 2.706, "b": 14.102, "c": 4.699}, "sites": [["Ni", "2a", 0, 0, 0], ["Pt", "2c", 0.5, 0, 0.5], ["Pt", "4i", 0, 0.342, 0], ["Pt", "4j", 0, 0.1655, 0.5]], "relaxed_in": "r²SCAN", "starting_structure": "a calculated one from the Alexandria database"}, "ground_state": {"method": "r²SCAN", "program": "dft", "energy_above_hull_meV_per_atom": 44, "band_gap_eV": 0.0, "band_gap_with_spin_orbit_eV": 0.0, "magnetic_order": "antiferromagnetic"}, "notes_on_the_results": {"notes": ["The remaining notes are on the crystal's structure and ground state.", "The crystal's relaxation moved far from the starting structure.", "The crystal's relaxation began in space group Amm2 with 6 atoms in the primitive cell, and ended within 0.03 Å of the higher symmetry of space group Cmmm.", "Another structure of this formula, one from Alexandria in space group Cmmm too but with its atoms arranged differently, lies 44 meV per atom below the crystal."]}, "run_times": {"this_property": ["HSE06 single point with band energies (12 atoms, 90 k-points, bands at 15 k-points, spin-polarised): 2.6 min on 16 vCPUs (AMD EPYC).", "HSE06 single point (12 atoms, 90 k-points, spin-polarised): 97 s on 16 vCPUs (AMD EPYC).", "Together these used 68 vCPU-minutes."]}}